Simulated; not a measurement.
{"formula": "In2O3", "space_group": "C2/m", "property": "spin–orbit splittings at the band edges", "method": {"name": "r²SCAN with spin–orbit coupling", "program": "dft", "known_error": "In our tests on 11 semiconductors with no atom heavier than tellurium, r²SCAN's split-off energies were typically 5% under the measured ones (in Carrier and Wei, arXiv:cond-mat/0403409), while its gaps are usually too narrow, and its spin splittings have had only one test against measurement (Sakano et al., arXiv:1205.3005)."}, "notes": ["The bands, and so the gap, were made self-consistent with spin–orbit coupling, with no atom moved.", "The crystal has an inversion, which with time reversal keeps every level twofold, so no band's spins are split.", "Coordinates of k are in the reciprocal axes of the conventional cell.", "The remaining notes are on the crystal's structure and ground state.", "The gap of an oxide of Zn, Cd, In or tetravalent Sn in r²SCAN is often half the real one."], "caution": "The crystal's structure or ground state is in some doubt; see the notes after the results.", "structure": {"cell": {"a": 12.125, "b": 3.305, "c": 6.862, "beta": 106.33}, "sites": [["In", "4i", 0.1332, 0, 0.3245], ["In", "4i", 0.3512, 0, 0.173], ["O", "4i", 0.16, 0, 0.0326], ["O", "4i", 0.2069, 0, 0.6443], ["O", "4i", 0.473, 0, 0.7031]], "relaxed_in": "r²SCAN", "starting_structure": "a calculated one from the Alexandria database"}, "values": {"r²SCAN_gap_without_the_coupling_eV": 1.56, "r²SCAN_gap_with_the_coupling_eV": 1.56, "valence_top_at": "zone-boundary point k = (1, 0, −0.5)", "conduction_bottom_at": "Γ", "valence_spin_splitting_meV": 0, "valence_spin_splitting_coefficient_α_eV_Å": 0, "conduction_spin_splitting_meV": 0, "conduction_spin_splitting_coefficient_α_eV_Å": 0}, "measured": ["Measured on In2O3 (cubic, Ia-3): band gap 2.8 eV (direct).", "Measured on In2O3 (Ia-3): optical gap 3.7 eV."], "ground_state": {"method": "r²SCAN", "program": "dft", "energy_above_hull_meV_per_atom": 87, "magnetic_order": "none"}, "notes_on_the_results": {"notes": ["Without the coupling, neither edge is a threefold level that lies clear of the other bands, so no split-off energy is given.", "The remaining notes are on the crystal's structure and ground state.", "The crystal lies 87 meV per atom above another structure of this formula, a measured one (COD 2310009) in space group Ia-3."]}, "run_times": {"this_property": ["r²SCAN+SOC single point with band energies (10 atoms, 80 k-points, with a search for the band edges over many further k-points): 9 s on 16 vCPUs (AMD EPYC)."]}}